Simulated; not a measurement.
{"formula": "TaOBr3", "space_group": "C2/m", "property": "Bader charges", "method": {"name": "r²SCAN+rVV10, with Bader's analysis of the density", "program": "our DFT code", "known_error": "In our tests on over 100 crystals, our DFT code's and VASP's mean charges of an element differed by 0.01 e in the median, and by about 0.3 e at most, in perchlorates, where our DFT code's match a calculation with all the electrons."}, "notes": ["Sites are numbered by element in the order of the structure's list, and are given only where an element's atoms differ by 0.05 e or more.", "A Bader charge is not an oxidation state: in a salt it's usually smaller, and in an alloy it also counts how the atoms share the space.", "Our own script averages the atoms' charges, and gives any maximum of the density on a bond between two like atoms of a non-metal or metalloid to those atoms.", "The values leave out spin–orbit coupling.", "The remaining notes are on the crystal's structure and ground state.", "The gap of a halide in r²SCAN+rVV10 is typically 25 to 35% too narrow, by our tests."], "values": {"mean_charges_e": {"Ta": 2.6, "O": -1.18, "Br": -0.47}, "charges_of_unlike_sites_e": {"Br1": -0.54, "Br2": -0.44, "Br3": -0.44}, "mean_basin_volumes_Å3": {"Ta": 11.2, "O": 14.4, "Br": 34.5}}, "structure": {"cell": {"a": 13.383, "b": 3.809, "c": 11.617, "beta": 119.37}, "sites": [["Ta", "4i", 0.1233, 0, 0.1949], ["O", "4i", 0.3892, 0, 0.8243], ["Br", "4i", 0.1074, 0, 0.9539], ["Br", "4i", 0.1062, 0, 0.3937], ["Br", "4i", 0.3308, 0, 0.2929]], "relaxed_in": "r²SCAN+rVV10", "starting_structure": "a calculated one from the Open Quantum Materials Database"}, "ground_state": {"method": "r²SCAN+rVV10", "program": "our DFT code", "energy_above_hull_meV_per_atom": 0, "magnetic_order": "none"}, "run_times": {"this_property": ["Our DFT code, r²SCAN+rVV10 single point with Bader charges (10 atoms, 160 k-points): 8 s on 16 vCPUs (AMD EPYC)."]}}